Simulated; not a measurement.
{"series": "Ions by the loss of O from MO2H2, in the gas", "what_changes": "the central atom, M", "about": "These values are gathered from the members' own records, and the series may have further members that aren't given here. A pair of members is compared in the methods that have both. The methods disagree on it if two put it in opposite orders, each by more than any stated margin, and it's otherwise too close to tell if one is within that margin. Signs are counted likewise. A percentage is null where the mean size is within the margin. Agreement between methods doesn't show that they're right.", "quantities": [{"quantity": "the threshold at 0 K of dissociative attachment, with the electron on what is lost, in eV", "methods_and_checks": ["A threshold is the least energy that an electron has to bring for the parts at rest, with no barrier or resonance calculated, and a negative one means that the step gives out energy. Single points in PySCF, in a triple-zeta basis with diffuse functions (quadruple zeta for CCSD(T)), on ωB97X-D3(BJ) structures, with a shared spin–orbit shift and, unless the value is vertical, zero-point energy. A member may never have been made. Each ion has the lowest form that any start reached. Other isomers weren't searched for, and may lie lower. Thresholds of attachment aren't checked against measurements."], "members": [{"member": "e⁻ + CrO2H2 → Cr(O)H2 + O⁻", "note": "ωB97M-V is 1.01 eV from CCSD(T) for this value, so the main value is unsure. CCSD(T) is unsure, since its triples move it by 1.38 eV for this value. Its own record has more doubts.", "ωB97M-V": 2.96, "PBE0-D3(BJ)": 3.1, "r²SCAN-D4": 3.97, "B2GP-PLYP-D3(BJ)": 4.8, "CCSD(T)": 3.98}, {"member": "e⁻ + MoO2H2 → Mo(O)H2 + O⁻", "note": "ωB97M-V is 0.44 eV from CCSD(T) for this value, so the main value is unsure. CCSD(T) is unsure, since its triples move it by 0.62 eV for this value.", "ωB97M-V": 4.81, "PBE0-D3(BJ)": 4.93, "r²SCAN-D4": 5.27, "B2GP-PLYP-D3(BJ)": 5.44, "CCSD(T)": 5.25}, {"member": "e⁻ + WO2H2 → W(O)H2 + O⁻", "ωB97M-V": 5.84, "PBE0-D3(BJ)": 5.93, "r²SCAN-D4": 6.2, "B2GP-PLYP-D3(BJ)": 6.33, "CCSD(T)": 6.13}, {"member": "e⁻ + RuO2H2 → Ru(O)H2 + O⁻", "note": "ωB97M-V is 0.66 eV from CCSD(T) for this value, so the main value is unsure. CCSD(T) is unsure, since its triples move it by 0.79 eV for this value.", "ωB97M-V": 3.61, "PBE0-D3(BJ)": 3.76, "r²SCAN-D4": 4.13, "B2GP-PLYP-D3(BJ)": 4.45, "CCSD(T)": 4.28}, {"member": "e⁻ + IrO2H2 → Ir(O)H2 + O⁻", "note": "ωB97M-V is 0.41 eV from CCSD(T) for this value, so the main value is unsure.", "ωB97M-V": 3.09, "PBE0-D3(BJ)": 3.37, "r²SCAN-D4": 3.73, "B2GP-PLYP-D3(BJ)": 3.61, "CCSD(T)": 3.5}, {"member": "e⁻ + SO2H2 → S(O)H2 + O⁻", "ωB97M-V": 2.82, "PBE0-D3(BJ)": 2.98, "r²SCAN-D4": 3.0, "B2GP-PLYP-D3(BJ)": 2.92, "CCSD(T)": 2.95}], "agreement": {"margin": 0.05, "all methods": {"on_each_member's_sign": {"agree": 6, "disagree": 0}, "on_each_pair's_order": {"agree": 13, "disagree": 2}}, "PBE0-D3(BJ) against ωB97M-V": {"on_each_member's_sign": {"agree": 6, "disagree": 0}, "on_each_pair's_order": {"agree": 15, "disagree": 0}, "mean_difference": 0.157, "mean_absolute_difference_as_percent_of_the_mean_size": 4.1, "mean_absolute_difference_in_changes_between_members_as_percent_of_their_mean_size": 5.1}, "r²SCAN-D4 against ωB97M-V": {"on_each_member's_sign": {"agree": 6, "disagree": 0}, "on_each_pair's_order": {"agree": 14, "disagree": 1}, "mean_difference": 0.528, "mean_absolute_difference_as_percent_of_the_mean_size": 13.7, "mean_absolute_difference_in_changes_between_members_as_percent_of_their_mean_size": 23.9}, "B2GP-PLYP-D3(BJ) against ωB97M-V": {"on_each_member's_sign": {"agree": 6, "disagree": 0}, "on_each_pair's_order": {"agree": 13, "disagree": 2}, "mean_difference": 0.737, "mean_absolute_difference_as_percent_of_the_mean_size": 19.1, "mean_absolute_difference_in_changes_between_members_as_percent_of_their_mean_size": 46.6}, "CCSD(T) against ωB97M-V": {"on_each_member's_sign": {"agree": 6, "disagree": 0}, "on_each_pair's_order": {"agree": 14, "disagree": 1}, "mean_difference": 0.493, "mean_absolute_difference_as_percent_of_the_mean_size": 12.8, "mean_absolute_difference_in_changes_between_members_as_percent_of_their_mean_size": 26.5}}}, {"quantity": "the threshold at 0 K of dissociative ionisation, in eV", "methods_and_checks": ["A threshold is the least energy that an electron has to bring for the parts at rest, with no barrier or resonance calculated, and a negative one means that the step gives out energy. Single points in PySCF, in a triple-zeta basis with diffuse functions (quadruple zeta for CCSD(T)), on ωB97X-D3(BJ) structures, with a shared spin–orbit shift and, unless the value is vertical, zero-point energy. A member may never have been made. Each ion has the lowest form that any start reached. Other isomers weren't searched for, and may lie lower. The check that follows covers only the members that are marked as within it. On 16 measured thresholds of dissociative ionisation (of halomethanes, three hydrides and three carbonyls), ωB97M-V is off by a mean of 0.25 eV (2.1%), which passes the limit of 3% that was set beforehand, as do its trends."], "members": [{"member": "e⁻ + CrO2H2 → Cr(O)H2⁺ (rearranged) + O + 2 e⁻", "note": "Cr(O)H2⁺ has 1 new H–H contact at a bonding distance (0.77 Å). So this value isn't comparable with an intact ion's. ωB97M-V is 1.14 eV from CCSD(T) for this value, so the main value is unsure. CCSD(T) is unsure, since its triples move it by 2.07 eV for this value. Its own record has more doubts.", "ωB97M-V": 12.44, "PBE0-D3(BJ)": 12.47, "r²SCAN-D4": 13.79, "B2GP-PLYP-D3(BJ)": 14.87, "CCSD(T)": 13.57}, {"member": "e⁻ + MoO2H2 → Mo(O)H2⁺ + O + 2 e⁻", "note": "CCSD(T) is unsure, since its triples move it by 0.64 eV for this value.", "ωB97M-V": 14.61, "PBE0-D3(BJ)": 14.63, "r²SCAN-D4": 15.07, "B2GP-PLYP-D3(BJ)": 14.97, "CCSD(T)": 14.87}, {"member": "e⁻ + WO2H2 → W(O)H2⁺ + O + 2 e⁻", "ωB97M-V": 15.74, "PBE0-D3(BJ)": 15.7, "r²SCAN-D4": 16.03, "B2GP-PLYP-D3(BJ)": 15.93, "CCSD(T)": 15.83}, {"member": "e⁻ + RuO2H2 → Ru(O)H2⁺ (rearranged) + O + 2 e⁻", "note": "Ru(O)H2⁺ has 1 stretched or broken Ru–H bond (2.52 Å) and 1 new O–H contact at a bonding distance (0.97 Å). So this value isn't comparable with an intact ion's. ωB97M-V is 0.85 eV from CCSD(T) for this value, so the main value is unsure. CCSD(T) is unsure, since its triples move it by 1.41 eV for this value.", "ωB97M-V": 12.93, "PBE0-D3(BJ)": 13.07, "r²SCAN-D4": 13.92, "B2GP-PLYP-D3(BJ)": 14.11, "CCSD(T)": 13.79}, {"member": "e⁻ + IrO2H2 → Ir(O)H2⁺ + O + 2 e⁻", "note": "CCSD(T) is unsure, since its triples move it by 0.79 eV for this value.", "ωB97M-V": 13.72, "PBE0-D3(BJ)": 13.78, "r²SCAN-D4": 14.24, "B2GP-PLYP-D3(BJ)": 14.16, "CCSD(T)": 13.99}, {"member": "e⁻ + SO2H2 → S(O)H2⁺ + O + 2 e⁻", "ωB97M-V": 14.27, "PBE0-D3(BJ)": 14.26, "r²SCAN-D4": 14.36, "B2GP-PLYP-D3(BJ)": 14.35, "CCSD(T)": 14.41}], "agreement": {"margin": 0.05, "all methods": {"on_each_member's_sign": {"agree": 6, "disagree": 0}, "on_each_pair's_order": {"agree": 11, "disagree": 3, "too_close_to_tell": 1}}, "PBE0-D3(BJ) against ωB97M-V": {"on_each_member's_sign": {"agree": 6, "disagree": 0}, "on_each_pair's_order": {"agree": 15, "disagree": 0}, "mean_difference": 0.0333, "mean_absolute_difference_as_percent_of_the_mean_size": 0.4, "mean_absolute_difference_in_changes_between_members_as_percent_of_their_mean_size": 5.1}, "r²SCAN-D4 against ωB97M-V": {"on_each_member's_sign": {"agree": 6, "disagree": 0}, "on_each_pair's_order": {"agree": 15, "disagree": 0}, "mean_difference": 0.617, "mean_absolute_difference_as_percent_of_the_mean_size": 4.4, "mean_absolute_difference_in_changes_between_members_as_percent_of_their_mean_size": 38.3}, "B2GP-PLYP-D3(BJ) against ωB97M-V": {"on_each_member's_sign": {"agree": 6, "disagree": 0}, "on_each_pair's_order": {"agree": 11, "disagree": 3, "too_close_to_tell": 1}, "mean_difference": 0.78, "mean_absolute_difference_as_percent_of_the_mean_size": 5.6, "mean_absolute_difference_in_changes_between_members_as_percent_of_their_mean_size": 67.0}, "CCSD(T) against ωB97M-V": {"on_each_member's_sign": {"agree": 6, "disagree": 0}, "on_each_pair's_order": {"agree": 15, "disagree": 0}, "mean_difference": 0.458, "mean_absolute_difference_as_percent_of_the_mean_size": 3.3, "mean_absolute_difference_in_changes_between_members_as_percent_of_their_mean_size": 33.4}}}, {"quantity": "the threshold at 0 K of dissociative attachment, with the electron on what remains, in eV", "methods_and_checks": ["A threshold is the least energy that an electron has to bring for the parts at rest, with no barrier or resonance calculated, and a negative one means that the step gives out energy. Single points in PySCF, in a triple-zeta basis with diffuse functions (quadruple zeta for CCSD(T)), on ωB97X-D3(BJ) structures, with a shared spin–orbit shift and, unless the value is vertical, zero-point energy. A member may never have been made. Each ion has the lowest form that any start reached. Other isomers weren't searched for, and may lie lower. Thresholds of attachment aren't checked against measurements."], "members": [{"member": "e⁻ + CrO2H2 → Cr(O)H2⁻ + O", "note": "ωB97M-V is 1.14 eV from CCSD(T) for this value, so the main value is unsure. CCSD(T) is unsure, since its triples move it by 1.84 eV for this value. Its own record has more doubts.", "ωB97M-V": 2.31, "PBE0-D3(BJ)": 2.4, "r²SCAN-D4": 3.53, "B2GP-PLYP-D3(BJ)": 4.38, "CCSD(T)": 3.45}, {"member": "e⁻ + MoO2H2 → Mo(O)H2⁻ + O", "note": "The methods disagree on the spin of Mo(O)H2⁻: the quartet is lower in PBE0-D3(BJ) and r²SCAN-D4, by up to 0.15 eV. The relaxed Mo(O)H2⁻ is taken as the doublet in every method. ωB97M-V is 0.41 eV from CCSD(T) for this value, so the main value is unsure. Its own record has more doubts.", "ωB97M-V": 4.87, "PBE0-D3(BJ)": 5.04, "r²SCAN-D4": 5.45, "B2GP-PLYP-D3(BJ)": 5.5, "CCSD(T)": 5.28}, {"member": "e⁻ + WO2H2 → W(O)H2⁻ + O", "note": "The quartet of W(O)H2⁻ lies too close to its doublet to be sure of its spin.", "ωB97M-V": 5.98, "PBE0-D3(BJ)": 6.08, "r²SCAN-D4": 6.42, "B2GP-PLYP-D3(BJ)": 6.41, "CCSD(T)": 6.13}, {"member": "e⁻ + RuO2H2 → Ru(O)H2⁻ + O", "note": "ωB97M-V is 0.63 eV from CCSD(T) for this value, so the main value is unsure. CCSD(T) is unsure, since its triples move it by 0.86 eV for this value.", "ωB97M-V": 3.32, "PBE0-D3(BJ)": 3.55, "r²SCAN-D4": 4.11, "B2GP-PLYP-D3(BJ)": 4.25, "CCSD(T)": 3.95}, {"member": "e⁻ + IrO2H2 → Ir(O)H2⁻ + O", "ωB97M-V": 2.39, "PBE0-D3(BJ)": 2.68, "r²SCAN-D4": 3.18, "B2GP-PLYP-D3(BJ)": 2.81, "CCSD(T)": 2.6}, {"member": "e⁻ + SO2H2 → S(O)H2⁻ (as loosely held pieces) + O", "note": "S(O)H2⁻ has 1 stretched or broken S–O bond (3.12 Å), 1 stretched or broken S–H bond (2.11 Å) and 1 new O–H contact at a bonding distance (1.01 Å). Without the long bonds, its pieces are SH (Hirshfeld charge -0.76) and OH (Hirshfeld charge -0.24). So this value isn't comparable with an intact ion's.", "ωB97M-V": 3.48, "PBE0-D3(BJ)": 3.53, "r²SCAN-D4": 3.61, "B2GP-PLYP-D3(BJ)": 3.5, "CCSD(T)": 3.52}], "agreement": {"margin": 0.05, "all methods": {"on_each_member's_sign": {"agree": 6, "disagree": 0}, "on_each_pair's_order": {"agree": 11, "disagree": 4}}, "PBE0-D3(BJ) against ωB97M-V": {"on_each_member's_sign": {"agree": 6, "disagree": 0}, "on_each_pair's_order": {"agree": 14, "disagree": 0, "too_close_to_tell": 1}, "mean_difference": 0.155, "mean_absolute_difference_as_percent_of_the_mean_size": 4.2, "mean_absolute_difference_in_changes_between_members_as_percent_of_their_mean_size": 6.5}, "r²SCAN-D4 against ωB97M-V": {"on_each_member's_sign": {"agree": 6, "disagree": 0}, "on_each_pair's_order": {"agree": 13, "disagree": 2}, "mean_difference": 0.658, "mean_absolute_difference_as_percent_of_the_mean_size": 17.7, "mean_absolute_difference_in_changes_between_members_as_percent_of_their_mean_size": 25.9}, "B2GP-PLYP-D3(BJ) against ωB97M-V": {"on_each_member's_sign": {"agree": 6, "disagree": 0}, "on_each_pair's_order": {"agree": 11, "disagree": 4}, "mean_difference": 0.75, "mean_absolute_difference_as_percent_of_the_mean_size": 20.1, "mean_absolute_difference_in_changes_between_members_as_percent_of_their_mean_size": 46.2}, "CCSD(T) against ωB97M-V": {"on_each_member's_sign": {"agree": 6, "disagree": 0}, "on_each_pair's_order": {"agree": 13, "disagree": 2}, "mean_difference": 0.43, "mean_absolute_difference_as_percent_of_the_mean_size": 11.5, "mean_absolute_difference_in_changes_between_members_as_percent_of_their_mean_size": 27.5}}}]}